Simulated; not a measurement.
{"formula": "LiBeSb", "space_group": "P6_3mc", "property": "surface energy and band edges", "of": {"face": "(1 0 -1 1)", "terminations": ["LiBe, with Sb at 1.40 Å beneath it as cut", "Be, with Sb at 0.69 Å beneath it as cut"]}, "method": {"name": "r²SCAN on a slab", "program": "dft"}, "notes": ["The cut breaks 15.7 Li–Sb (2.88 to 3.00 Å) and 9.4 Be–Sb (2.53 to 2.60 Å) bonds per nm², besides 12.5 Li–Be (2.60 Å) and 3.1 Li–Li (3.38 Å) contacts, for the two new faces together.", "The slab's two sides differ, so its energy and stress are their means, and any pair of numbers is in the order of the terminations.", "The slab is bare and stoichiometric. A learned potential (PET-OMat) chose its cut.", "The values leave out spin–orbit coupling.", "The remaining notes are on the crystal's structure and ground state.", "A real form can lie above another if it is made at high pressure or temperature. DFT can also misrank two forms, as r²SCAN puts rutile above anatase, and hcp Co above bcc.", "With spin–orbit coupling a gap in r²SCAN is usually too narrow, so it needn't be nearer the real one than the gap without."], "caution": "Some of these results are doubtful; see the notes after them.", "structure": {"cell": {"a": 4.162, "c": 6.768}, "sites": [["Li", "2a", 0, 0, 0], ["Be", "2b", "1/3", "2/3", 0.1484], ["Sb", "2b", "1/3", "2/3", 0.7649]], "relaxed_in": "r²SCAN", "starting_structure": "a measured one from the Crystallography Open Database", "slab": {"atoms": 42, "thickness_A": 22.3, "surface_cell": {"a": 4.16, "b": 7.95, "gamma": 74.8}}}, "values": {"mean_surface_energy_J_per_m2": null, "ionisation_energy_eV": null, "electron_affinity_eV": null}, "ground_state": {"method": "r²SCAN", "program": "dft", "energy_above_hull_meV_per_atom": 15, "magnetic_order": "none"}, "notes_on_the_results": {"notes": ["As cut, the slab has an electric field inside, from a polar cut or from charge that passes between its sides, and it wasn't relaxed. Another termination of this face needn't have one. Such a field tilts a slab's levels, and makes its energy depend on its thickness. So its figures are unreliable, and none is given as a value.", "The remaining notes are on the crystal's structure and ground state.", "The crystal lies 15 meV per atom above another structure of this formula, one from the Materials Project in space group F-43m.", "Without spin–orbit coupling, a narrow gap in r²SCAN of a compound of Sb, Te, Hg or Tl can be too wide as well as too narrow."], "on_the_method": {"known_error": "None applies, since it gives no value."}}, "run_times": {"this_property": ["The learned potential PET-OMat, first guess at the structure, which DFT may not use (6 atoms): 7 s on 4 vCPUs (Intel Xeon).", "The learned potential PET-OMat, screening and relaxations of candidate slabs, 4 runs (at most 128 atoms): from 29 s (1 face) to 3.0 min (12 faces) on 16 vCPUs (Intel Xeon), summing to 4.9 min.", "r²SCAN single point, 11 runs: from 4 s (6 atoms, 100 k-points) to 82 s (6 atoms, 1,911 k-points) on 4 vCPUs (Intel Xeon), summing to 5.0 min.", "r²SCAN single point, 7 runs: from 11 s (36 atoms, 35 k-points, cell with vacuum) to 3.6 min (84 atoms, 49 k-points, cell with vacuum) on 16 vCPUs, summing to 8.4 min.", "r²SCAN relaxation in a fixed cell, 4 runs (cell with vacuum): from 7 s (24 atoms, 12 k-points, 6 steps) to 15 s (48 atoms, 16 k-points, 4 steps) on 16 vCPUs, summing to 51 s.", "r²SCAN single point with band energies, 2 runs (cell with vacuum): 62 s (36 atoms, 35 k-points, bands at 26 k-points) and 77 s (48 atoms, 20 k-points, bands at 16 k-points) on 16 vCPUs (Intel Xeon).", "r²SCAN single point with band energies, 2 runs (6 atoms, bands at 1 k-point): 5 s (75 k-points) and 6 s (196 k-points) on 4 vCPUs (Intel Xeon).", "HSE06 single point with band energies (6 atoms, 196 k-points, bands at 3 k-points): 16 s on 16 vCPUs (AMD EPYC).", "HSE06 single point, 2 runs (cell with vacuum): 53 s (24 atoms, 12 k-points) and 63 s (30 atoms, 9 k-points) on 16 vCPUs (Intel Xeon).", "Together these used 5.3 vCPU-hours.", "These runs were for 5 cuts of its faces together."]}}